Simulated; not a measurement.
{"formula": "Ba4As", "space_group": "Cm", "property": "electric field gradients and quadrupole couplings", "method": {"name": "r²SCAN+rVV10", "program": "dft", "known_error": "These runs use the DFT code's usual PAW data, as the ground state did."}, "notes": ["The gradients are for atoms at rest. Vzz is the tensor's principal value of largest size. A coupling is the size of eQVzz/h, for the isotope's tabulated quadrupole moment Q (Stone, IAEA, INDC(NDS)-0833, 2021). A site's number counts its element's sites in the structure's order.", "The gradients are those of the magnetic state, whose order, uneven filling of the orbitals or slight distortion can give a site a gradient or an asymmetry that the structure's symmetry forbids. Where it makes a site's atoms differ, the largest is given. An NQR line leaves out the hyperfine field of that order, which would split it.", "The remaining notes are on the crystal's structure and ground state.", "The crystal's structure is within 0.1 Å of space group C2/m."], "caution": "The crystal's structure or ground state is in some doubt; see the notes after the results.", "values": {"sites": {"Ba1": {"Vzz_1e21_V_per_m2": 8.13, "asymmetry": 0.59, "isotope": "137Ba", "quadrupole_coupling_size_MHz": 46.4, "highest_NQR_line_MHz": 24.5}, "Ba2": {"Vzz_1e21_V_per_m2": 8.74, "asymmetry": 0.53, "isotope": "137Ba", "quadrupole_coupling_size_MHz": 49.8, "highest_NQR_line_MHz": 26.0}, "Ba3": {"Vzz_1e21_V_per_m2": 8.74, "asymmetry": 0.3, "isotope": "137Ba", "quadrupole_coupling_size_MHz": 49.9, "highest_NQR_line_MHz": 25.3}, "Ba4": {"Vzz_1e21_V_per_m2": 9.44, "asymmetry": 0.46, "isotope": "137Ba", "quadrupole_coupling_size_MHz": 53.9, "highest_NQR_line_MHz": 27.9}, "As": {"Vzz_1e21_V_per_m2": -4.5, "asymmetry": 0.67, "Vzz_axis": "along b", "isotope": "75As", "quadrupole_coupling_size_MHz": 33.9, "highest_NQR_line_MHz": 18.2}}}, "structure": {"cell": {"a": 15.514, "b": 4.198, "c": 9.669, "beta": 127.54}, "sites": [["Ba", "2a", 0, 0, 0], ["Ba", "2a", 0.0562, 0, 0.5895], ["Ba", "2a", 0.2408, 0, 0.4749], ["Ba", "2a", 0.8154, 0, 0.1119], ["As", "2a", 0.5282, 0, 0.2951]], "relaxed_in": "r²SCAN+rVV10", "starting_structure": "a calculated one from the Alexandria database"}, "ground_state": {"method": "r²SCAN+rVV10", "program": "dft", "energy_above_hull_meV_per_atom": null, "magnetic_order": "ferromagnetic", "kind_of_order_is_decided_in_this_method": false}, "notes_on_the_results": {"notes": ["At Ba1, Ba2, Ba3 and Ba4, a coarser mesh of k-points may change the gradient by up to a quarter, or by 0.04 × 10²¹ V/m² where it is small.", "The remaining notes are on the crystal's structure and ground state.", "The crystal's relaxation moved far from the starting structure.", "The crystal's relaxation began in space group I4/m with 5 atoms in the primitive cell, and didn't keep that symmetry.", "DFT often gives a metal weak moments that the real one lacks, so this one's may not be real.", "We don't give the energy above the hull, which is in doubt."]}, "run_times": {"this_property": ["r²SCAN+rVV10 single point with electric field gradients (5 atoms, 1,728 k-points, spin-polarised): 5.0 min on 16 vCPUs (Intel Xeon).", "r²SCAN+rVV10 single point with electric field gradients on a coarser k-mesh as a check (5 atoms, 768 k-points, spin-polarised): 3.8 min on 16 vCPUs (Intel Xeon).", "Together these used 2.3 vCPU-hours."]}}